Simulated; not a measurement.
{"formula": "C16H12N3O4Re", "space_group": "P-1", "property": "effective masses", "method": {"name": "r²SCAN+rVV10 without spin–orbit coupling or phonons, as the bare bands' conductivity masses, averaged over each edge's carriers at 300 K", "program": "The DFT code and BoltzTraP2 26.3.1"}, "notes": ["A carrier's mass is the harmonic mean over directions.", "The distance to the next band is the least at one k-point, among the states within 0.1 eV of the edge.", "A density-of-states mass gives the effective density of states at 300 K, and can lie under the conductivity mass where a band isn't parabolic.", "Spin–orbit coupling on its heavy atoms can change the masses markedly.", "Values are capped at 50 mₑ. A heavier mass is only rough, and the interpolation's noise can make it far too light.", "Coordinates of k are in the reciprocal axes of the conventional cell.", "The remaining notes are on the crystal's structure and ground state.", "In a crystal of molecules, the gap in r²SCAN+rVV10 was typically 35 to 45% narrower than by G₀W₀ in our tests."], "values": {"electron_mass_mₑ": 15, "electron_masses_by_direction_mₑ": {"at 19° from the normal to the ac plane": 9.1, "at 19° from a": 20, "at 13° from the normal to the ab plane": 29}, "electron_density_of_states_mass_mₑ": 6.8, "effective_density_of_conduction_states_at_300_K_per_cm3": 4.4e+20, "conduction_bottom_at": "zone-boundary point k = (0.5, 0.5, 0)", "distance_to_the_next_conduction_band_eV": 0.11, "hole_mass_mₑ": 15, "hole_masses_by_direction_mₑ": {"at 14° from [110]": 6.6, "at 21° from [1−11]": 33, "at 15° from [10−1]": "over 50"}, "hole_density_of_states_mass_mₑ": 8.9, "effective_density_of_valence_states_at_300_K_per_cm3": 6.7e+20, "valence_top_at": "zone-boundary point k = (0, 0, 0.5)", "distance_to_the_next_valence_band_eV": 0.0}, "structure": {"cell": {"a": 8.547, "b": 8.637, "c": 11.38, "alpha": 78.57, "beta": 90.15, "gamma": 69.31}, "sites": [["N", "2i", 0.1366, 0.5046, 0.1802], ["N", "2i", 0.1851, 0.3132, 0.4213], ["N", "2i", 0.2452, 0.1736, 0.2342], ["H", "2i", 0.0107, 0.8067, 0.7739], ["H", "2i", 0.0677, 0.1079, 0.9885], ["H", "2i", 0.1144, 0.8074, 0.357], ["H", "2i", 0.1135, 0.2808, 0.7119], ["H", "2i", 0.1459, 0.8107, 0.5756], ["H", "2i", 0.2057, 0.7136, 0.1267], ["H", "2i", 0.2355, 0.5258, 0.879], ["H", "2i", 0.2934, 0.2288, 0.9896], ["H", "2i", 0.3, 0.3585, 0.5634], ["H", "2i", 0.4532, 0.094, 0.7226], ["H", "2i", 0.4926, 0.8179, 0.1622], ["H", "2i", 0.4783, 0.9837, 0.8728], ["Re", "2i", 0.3667, 0.3297, 0.2873], ["C", "2i", 0.0157, 0.4383, 0.1793], ["C", "2i", 0.0331, 0.7696, 0.4204], ["C", "2i", 0.0473, 0.2356, 0.9405], ["C", "2i", 0.0502, 0.7725, 0.5413], ["C", "2i", 0.0624, 0.2672, 0.3826], ["C", "2i", 0.0683, 0.2587, 0.2513], ["C", "2i", 0.0936, 0.2788, 0.6185], ["C", "2i", 0.1062, 0.6646, 0.1214], ["C", "2i", 0.1414, 0.4684, 0.8795], ["C", "2i", 0.1727, 0.3033, 0.9411], ["C", "2i", 0.1991, 0.3211, 0.537], ["C", "2i", 0.2895, 0.0211, 0.2055], ["C", "2i", 0.4261, 0.5018, 0.3385], ["C", "2i", 0.4557, 0.8367, 0.6042], ["C", "2i", 0.4741, 0.9351, 0.1916], ["C", "2i", 0.4895, 0.6768, 0.8409], ["O", "2i", 0.1887, 0.9517, 0.1886], ["O", "2i", 0.3514, 0.9351, 0.5343], ["O", "2i", 0.4028, 0.6866, 0.9197], ["O", "2i", 0.4589, 0.6068, 0.3707]], "relaxed_in": "r²SCAN+rVV10", "starting_structure": "a measured one from the Crystallography Open Database"}, "ground_state": {"method": "r²SCAN+rVV10", "program": "dft", "energy_above_hull_meV_per_atom": 202, "magnetic_order": "none"}, "notes_on_the_results": {"notes": ["Holes, whose edge lies at the zone-boundary point k = (0, 0, 0.5): 6.63 mₑ at 14° from [110], 33.4 at 21° from [1−11] and 59 at 15° from [10−1], with a harmonic mean of 15.2. Their density-of-states mass, with all bands and valleys, is 8.94 mₑ. At the edge's own wavevector, the next band lies 0.09 eV lower. Among the states within 0.1 eV of the edge, that vertical distance falls to zero."], "on_the_method": {"known_error": "We have no test on crystals of molecules or on bands as narrow as its electrons' and holes', whose masses depend strongly on the functional, and whose real carriers often hop as small polarons."}}, "run_times": {"this_property": ["r²SCAN+rVV10 single point with band energies, 4 runs (72 atoms, 18 k-points): from 51 s (bands at 38 k-points) to 2.2 min (bands at 282 k-points) on 16 vCPUs, summing to 5.1 min.", "BoltzTraP2, band interpolation and Boltzmann transport (72 atoms, 5 bands, 280 irreducible k-points): 3 s on 4 vCPUs (AMD EPYC).", "Together these used 82 vCPU-minutes."]}}